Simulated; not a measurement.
{"formula": "Ni3Pd2Pt3", "space_group": "Pmmm", "property": "relaxed structure and formation energy", "method": {"name": "r²SCAN", "program": "dft", "known_error": "On magnetic metals in our tests, it missed measured formation enthalpies by 0.08 eV per atom and volumes by 2% on average. Its competing phases and elements may have used any of our builds. Put on one zero, their energies agreed within 0.13 meV per atom in nine of ten, but about one magnetic run in fifty ended in another state."}, "notes": ["A learned potential took the relaxation's first steps, and DFT finished it. No distortion of lower symmetry was looked for, except any that an order of spins or orbitals brings, so the crystal may be unstable against one.", "The values with spin–orbit coupling rest on a further run, with no atom moved and the spins started along c. All the others leave it out.", "The hull is built from a list of measured and predicted phases of these elements, in the same method. Most of those were relaxed by a learned potential and then loosely by DFT, which in a few left the potential's cell as it was.", "In our tests the cohesive energies of 22 transition metals missed by 0.4 eV per atom on average, and a compound carries its elements' errors in proportion.", "The states at the Fermi level are averaged over about 0.1 eV.", "A label such as Ni1 counts that element's sites, in the structure's order.", "The formation energy is relative to ferromagnetic fcc Ni, fcc Pd (ferromagnetic in r²SCAN, unlike the real metal; the moments lower that metal by about 10 meV per Pd atom) and fcc Pt.", "Our list of phases has no other structure of this formula, so none was compared.", "r²SCAN can give a metal moments that are too large, or that the real one lacks, and can choose the wrong order."], "structure": {"cell": {"a": 3.715, "b": 3.848, "c": 7.637}, "sites": [["Ni", "1a", 0, 0, 0], ["Ni", "2r", 0, 0.5, 0.2468], ["Pd", "2s", 0.5, 0, 0.2399], ["Pt", "1c", 0, 0, 0.5], ["Pt", "1f", 0.5, 0.5, 0], ["Pt", "1h", 0.5, 0.5, 0.5]], "relaxed_in": "r²SCAN", "before_relaxation": {"source": "a calculated one from the Alexandria database", "space_group": "Pmmm", "cell": {"a": 3.758, "b": 3.872, "c": 7.7}, "sites": [["Ni", "1a", 0, 0, 0], ["Ni", "2r", 0, 0.5, 0.2445], ["Pd", "2s", 0.5, 0, 0.2409], ["Pt", "1c", 0, 0, 0.5], ["Pt", "1f", 0.5, 0.5, 0], ["Pt", "1h", 0.5, 0.5, 0.5]]}}, "values": {"formation_energy_eV_per_atom": -0.044, "energy_above_hull_meV_per_atom": 59, "cohesive_energy_eV_per_atom": 4.94, "band_gap_eV": 0.0, "states_at_fermi_level_per_eV_per_atom": 1.2, "unenhanced_sommerfeld_coefficient_mJ_per_K2_per_mol_of_atoms": 2.83, "density_g_per_cm3": 14.82, "volume_Å3_per_atom": 13.64, "magnetic_order": "ferromagnetic", "kind_of_order_is_decided_in_this_method": true, "net_moment_μB_per_formula_unit": 4.44, "formation_energy_with_spin_orbit_eV_per_atom": -0.041, "band_gap_with_spin_orbit_eV": 0.0, "states_at_fermi_level_with_spin_orbit_per_eV_per_atom": 1.23, "dimensions_of_bonding": 3, "is_polar": false, "nearest_neighbours_Å": {"Ni–Pd": 2.61, "Ni–Pt": 2.65, "Pt–Pt": 2.67}, "neighbours": {"Ni1": "4 Pd at 2.61 Å, 4 Pt at 2.67 Å and 4 Ni at 2.69 Å [cuboctahedron]", "Ni2": "6 Pt (2 at 2.65, 2 at 2.68 and 2 at 2.73 Å), 4 Pd at 2.67 Å and 2 Ni at 2.69 Å [cuboctahedron]", "Pd": "6 Ni (2 at 2.61 and 4 at 2.67 Å) and 6 Pt (2 at 2.66, 2 at 2.72 and 2 at 2.77 Å) [cuboctahedron]", "Pt1": "4 Pt at 2.67 Å, 4 Pd at 2.72 Å and 4 Ni at 2.73 Å [cuboctahedron]", "Pt2": "8 Ni (4 at 2.65 and 4 at 2.67 Å) and 4 Pd at 2.66 Å [cuboctahedron]", "Pt3": "4 Pt at 2.67 Å, 4 Ni at 2.68 Å and 4 Pd at 2.77 Å [cuboctahedron]"}, "shortest_distances_of_other_pairs_Å": {"Pd–Pd": 3.66}, "lowest_mixture_of_other_formulas": [{"formula": "NiPt", "space_group": "P4/mmm", "share_of_atoms": 0.5, "formation_energy_eV_per_atom": -0.132, "structure_is_from": "the Materials Project"}, {"formula": "NiPd2Pt", "space_group": "P4mm", "share_of_atoms": 0.5, "formation_energy_eV_per_atom": -0.073, "structure_is_by_analogy": true}], "energy_above_that_mixture_meV_per_atom": 59}, "run_times": {"relaxation_and_ground_state": ["The learned potential PET-OMat, first guess at the structure, which DFT may not use (8 atoms): 11 s on 4 vCPUs (AMD EPYC).", "r²SCAN single point, 11 runs (8 atoms): from 11 s (72 k-points, spin-polarised) to 27 s (432 k-points, spin-polarised, light settings) on 4 vCPUs (AMD EPYC), summing to 4.0 min.", "r²SCAN single point, 19 runs (spin-polarised): from 11 s (16 atoms, 216 k-points, light settings) to 2.0 min (16 atoms, 243 k-points, light settings) on 16 vCPUs (AMD EPYC), summing to 10 min.", "r²SCAN relaxation, 4 runs (spin-polarised): from 14 s (8 atoms, 360 k-points, 4 steps) to 53 s (16 atoms, 400 k-points, 4 steps) on 16 vCPUs (AMD EPYC), summing to 2.0 min.", "r²SCAN single point with band energies (8 atoms, 800 k-points, bands at 342 k-points, spin-polarised): 25 s on 16 vCPUs (AMD EPYC).", "r²SCAN single point with density of states (8 atoms, 160 k-points, 1,280-point k-mesh for the density of states, spin-polarised): 16 s on 16 vCPUs (AMD EPYC).", "r²SCAN+SOC single point with density of states (8 atoms, 160 k-points, 1,280-point k-mesh for the density of states): 44 s on 16 vCPUs (AMD EPYC).", "Together these used 4.0 vCPU-hours."]}}